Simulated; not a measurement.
{"formula": "Nb2RhPd", "space_group": "P4/mmm", "property": "orbital make-up of the electronic states", "method": {"name": "r²SCAN, with Löwdin's projections of the states", "program": "our DFT code", "known_error": "In our tests on 61 crystals, our DFT code and VASP agreed within 0.05 eV on a centre and 1 point on a share nine times in ten, but another choice of orbitals often changes a share by 10 to 60% of itself, and typically moves a centre by 0.1 eV, or by 0.3 for an early metal's d and 0.7 for a metal's p."}, "notes": ["Our DFT code projects the states on free atoms' orbitals, made orthogonal by Löwdin's method, and our own script averages over energy, so counts and shares are approximate.", "A shell's centre is the mean energy of the middle 80% of its filled states, over all its element's atoms, and its marks are the means around their 10% and 90% points. Its count includes its share of the bonds, so a formally empty shell has one too.", "Energies are from the Fermi level, and states are counted down to −12 eV, or −17 for Nb 4d. A shell may have gaps between its marks, so its centre is a mean and needn't be a level. Weight in a distant band can pull a mark far out, and the centre too.", "Densities of states are of both spins, and are converged to about 5%, except beside narrow peaks and in dips. Those at the Fermi level are averaged over about 0.1 eV, so beside a steep edge they take in its tail.", "The rest of the states lies in shells that aren't named, such as most elements' outer s, or in no orbital, as between the atoms. Most metals' empty p shells aren't projected on, so their neighbours' counts and shares take in part of that weight."], "values": {"filled_shells": {"Nb 4d": {"electrons_per_atom": 4.2, "centre_eV": -2.32, "lower_mark_eV": -4.9, "upper_mark_eV": -0.4}, "Rh 4d": {"electrons_per_atom": 8.2, "centre_eV": -2.9, "lower_mark_eV": -4.8, "upper_mark_eV": -1.2}, "Pd 4d": {"electrons_per_atom": 9.1, "centre_eV": -3.88, "lower_mark_eV": -5.1, "upper_mark_eV": -1.8}}, "states_at_the_fermi_level_per_eV_per_atom": 0.83, "mean_states_per_eV_per_atom_in_ranges_from_the_fermi_level": {"−1.5 to 0 eV": 0.99, "−0.3 to 0 eV": 0.8, "0 to 0.3 eV": 0.78, "0 to 1.5 eV": 0.76}, "shares_at_the_fermi_level_percent": {"Nb 4d": 65, "Rh 4d": 15, "Pd 4d": 10, "the rest": 11}, "states_at_the_fermi_level_per_eV_per_atom_of_its_element": {"Nb 4d": 1.07, "Rh 4d": 0.49, "Pd 4d": 0.32}}, "structure": {"cell": {"a": 3.985, "c": 3.987}, "sites": [["Nb", "2e", 0, 0.5, 0.5], ["Rh", "1a", 0, 0, 0], ["Pd", "1c", 0.5, 0.5, 0]], "relaxed_in": "r²SCAN", "starting_structure": "a calculated one from the Alexandria database"}, "ground_state": {"method": "r²SCAN", "program": "our DFT code", "energy_above_hull_meV_per_atom": 39, "magnetic_order": "none"}, "notes_on_the_results": {"notes": ["Within 1.5 eV of the Fermi level the density of states, per eV and atom and averaged over about 0.1 eV, is highest (1.17) at −0.95 eV. Within 1.5 eV of the Fermi level it is lowest (0.55) at +0.85 eV."]}, "run_times": {"this_property": ["Our DFT code, r²SCAN single point with density of states (4 atoms, 9×9×9 k-mesh, 17×17×17 k-mesh for the density of states): 21 s on 4 vCPUs (Intel Xeon)."]}}